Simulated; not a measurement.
{"formula": "RbV2MoO8", "space_group": "P-1", "property": "band gap", "method": {"name": "HSE06, without phonons or spin–orbit coupling", "program": "dft", "known_error": "In our one test on a magnet of a 4d or 5d metal HSE06's gap was about 2 eV wider than the measured one, and in 44 magnetic insulators of 3d metals it missed by 0.7 eV on average."}, "notes": ["Whether the gap is direct is judged in the zone of the magnetic cell, which is twice as large as the crystal's primitive cell and folds its bands.", "An atomic sphere holds only a third to three quarters of a 4d or 5d ion's spin.", "The remaining notes are on the crystal's structure and ground state.", "The gap in r²SCAN+U may be too narrow, but a U on Mo or W can also open a gap in a crystal that is really a metal.", "r²SCAN+U can choose the wrong magnetic order, or give one to a crystal that really has none.", "A U can give moments to a compound with one d electron that really has none, as it does the metal SrVO₃, and VO₂, whose ions really pair.", "With a U, an order of the d orbitals can distort a crystal far more than it really does."], "caution": "Some of these results are doubtful; see the notes after them.", "values": {"band_gap_eV": 1.35, "gap_type": "indirect", "least_direct_gap_eV": 1.43, "sizes_of_the_largest_moments_within_atomic_spheres_μB": {"Mo": 0.47}}, "structure": {"cell": {"a": 5.348, "b": 5.364, "c": 8.011, "alpha": 86.96, "beta": 87.76, "gamma": 63.2}, "sites": [["Rb", "1a", 0, 0, 0], ["V", "2i", 0.3608, 0.3657, 0.2974], ["Mo", "1b", 0, 0, 0.5], ["O", "2i", 0.2049, 0.2163, 0.4314], ["O", "2i", 0.2204, 0.721, 0.3321], ["O", "2i", 0.2685, 0.8015, 0.6655], ["O", "2i", 0.3098, 0.3284, 0.105]], "relaxed_in": "r²SCAN+U (U = 1 eV on V and 2.7 eV on Mo)", "starting_structure": "a calculated one from the Alexandria database"}, "ground_state": {"method": "r²SCAN+U", "program": "dft", "energy_above_hull_meV_per_atom": 25, "band_gap_eV": 1.08, "magnetic_order": "antiferromagnetic"}, "notes_on_the_results": {"notes": ["HSE06 can hold up moments and open a false gap in a compound of a 4d or 5d metal that is really a metal, as many ruthenates and molybdates are.", "The remaining notes are on the crystal's structure and ground state.", "The crystal's relaxation began in space group P-3m1 with 12 atoms in the primitive cell, and didn't keep that symmetry."]}, "run_times": {"this_property": ["HSE06 single point with band energies, 2 runs (24 atoms, 24 k-points, bands at 6 k-points, spin-polarised): 1.9 to 2.4 min each on 16 vCPUs (Intel Xeon).", "PBEsol+U single point, 2 runs (24 atoms, 8 k-points, spin-polarised): 10 to 14 s each on 4 vCPUs (Intel Xeon).", "PBEsol+U search for the lowest filling of the orbitals (24 atoms, 8 k-points, spin-polarised, light settings): 2.5 min on 4 vCPUs (Intel Xeon).", "Together these used 79 vCPU-minutes."]}}